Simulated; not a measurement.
{"formula": "Ca2Al2Sn2O9", "space_group": "Pbcn", "property": "point defect", "of": {"defect": "Mg on Al's site"}, "method": {"name": "r²SCAN supercell at one k-point, searched from several starting structures in PBEsol, relaxed in VASP, given its energies by single points in our DFT code, corrected for its size, and set against HSE06's band edges", "program": "VASP 6.6.1 for the supercells' structures, with our DFT code for their energies, our DFT code for the band edges and the permittivity, and pydefect 0.10.1 for the correction", "known_error": "Twenty-four acceptors' levels were 0.26 eV from measured ones on average, and mostly too deep; formation energies were 0.5 eV off for Schottky and Frenkel pairs, nearly all in halides, and a like calculation of neutral oxygen vacancies was 0.8 eV off. All those tests but the oxygen vacancies' had VASP's energies for the supercells, and not our DFT code's. The cells weren't relaxed again in our DFT code, which would usually change the energies only slightly."}, "notes": ["Charges from +3 to −1 were calculated, in a supercell of 120 atoms whose images lie 10.5 Å apart. There, at one mean-value k-point, away from Γ, VASP relaxed 18 defect structures with PBEsol, and then, with r²SCAN, the best at each charge that the defect held. A relaxation stops, often at its first step in the second functional, once it is predicted to gain under 4 meV more in the first or 8 meV in the second, and that gain is counted. One that runs out of steps may have up to 50 meV left. The size correction (after Kumagai and Oba) uses a static permittivity of 9.0 to 9.9 by axis.", "The remaining notes are on the crystal's structure and ground state.", "The gap in r²SCAN is typically 20 to 30% too narrow, by our tests."], "caution": "Some of these results are doubtful; see the notes after them.", "values": {"host_band_gap_eV": 4.84, "stable_charges": null, "transition_levels": [{"charges": "+2/+1", "above_valence_band_eV": null, "below_conduction_band_eV": null}, {"charges": "+1/0", "above_valence_band_eV": null, "below_conduction_band_eV": null}, {"charges": "0/-1", "above_valence_band_eV": null, "below_conduction_band_eV": null}], "formation_energy_with_fermi_level_at_valence_band_top_eV": {"+2": null, "+1": null, "0": null, "-1": 3.85}, "formation_energy_with_fermi_level_in_mid_gap_eV": 1.43, "growth_for_these_energies": {"favours_the_defect": "most", "chemical_potentials_from_elements_at_0_K_eV": {"Mg": -4.86, "Al": -6.76}, "in_equilibrium_with": ["O₂ gas at 1000 K and 1 bar", "solid CaSnO₃ from the Materials Project", "solid MgAl₂O₄ from the Materials Project"]}, "unpaired_electrons": {"+2": null, "+1": 0, "0": 1, "-1": 0}}, "structure": {"cell": {"a": 8.995, "b": 5.5, "c": 14.914}, "sites": [["Ca", "8d", 0.0669, 0.1376, 0.1459], ["Al", "8d", 0.1568, 0.3093, 0.5286], ["Sn", "8d", 0.1554, 0.3661, 0.834], ["O", "4c", 0, 0.4732, 0.25], ["O", "8d", 0.0146, 0.2279, 0.9259], ["O", "8d", 0.1618, 0.3089, 0.4095], ["O", "8d", 0.1674, 0.0353, 0.7723], ["O", "8d", 0.2271, 0.4199, 0.0717]], "relaxed_in": "r²SCAN", "starting_structure": "a measured one from the Crystallography Open Database"}, "ground_state": {"method": "r²SCAN", "program": "our DFT code", "energy_above_hull_meV_per_atom": 0, "magnetic_order": "none"}, "notes_on_the_results": {"notes": ["Aligned by the mean electrostatic potential, HSE06's valence-band top lies 0.83 eV below r²SCAN's, and its conduction-band bottom 0.21 eV above r²SCAN's, whose gap is 3.79 eV with the supercell's settings. These values leave out spin–orbit coupling, which hardly changes the ground state's gap. Unless it is said below, a deep level stays put while those edges move, so its depth changes by that edge's shift.", "The formation energies and levels are from single points in our DFT code with r²SCAN, at the same k-point, on the structures that VASP relaxed: the perfect cell's and the defect's at charges of +3, +2, +1, 0 and −1. The elements' energies are our DFT code's too, as the chemical potentials are. The structures, the spins, the orbitals that decide which states count and the relaxation that follows a capture are VASP's. So are r²SCAN's own gap and band edges above, and the energy by which the perfect crystal traps a carrier, which therefore compares only roughly with the energies here.", "At a charge of −1, it has 4 O at 1.88 to 1.91 Å, where Al had 4 O at 1.74 to 1.78 Å. At a charge of 0, with one unpaired electron and 42% of the atoms' spin on one O, it has 4 O at 1.89 to 1.92 Å, where Al had 4 O at 1.74 to 1.78 Å. At a charge of +2, with one unpaired electron and 91% of the atoms' spin on two O, it has 4 O at 1.87 to 2.06 Å, where Al had 4 O at 1.74 to 1.78 Å (of which 1 O is now 2.68 Å away), and lies 1.2 Å off the site, and one O atom has moved 1.2 Å off its site, and two O have formed a bond of 1.36 Å.", "At a charge of +1 it or the atoms near it can rearrange, but the best such structure that was found seems to miss being stable by 0.50 eV (which isn't settled) where it comes nearest: it has 4 O at 1.85 to 2.18 Å, where Al had 4 O at 1.74 to 1.78 Å, and lies 0.7 Å off the site, and one O atom has moved 1.0 Å off its site, and two O have formed a bond of 1.51 Å.", "The following capture's numbers are only for information, and aren't settled, since the energy of one of its two charges isn't. At a charge of 0 the defect can capture an electron from the conduction-band bottom, which frees 3.57 eV. The energy that the atoms then give to phonons is too sensitive to the small forces that were left on the initial structure, so it isn't given, and nor is what follows from it. Any error in HSE06's gap passes into these energies.", "This method gives each carrier all of its band edge's move from r²SCAN to HSE06, or none of it, though a carrier may really take a part. Carriers that several atoms near the defect share are given none, which may leave the calculated state too low at a charge of +2 and 0. Carriers in a wide orbital are given all of it, which raises the calculated state by 1.7 eV at a charge of +3, and may be too much. So the energy at a charge of +3 or 0 turns on that, and isn't settled. That leaves the list of stable charges and the levels (+2/0) and (0/−1) unsettled.", "The closed shell at a charge of +1 came out unstable beside a stable open one, from whose structure it wasn't started. So a lower form or spin of it may have been missed, and its energy and levels aren't settled.", "O₂ is taken as no richer than at 1000 K and 1 bar, and all else is at 0 K. With the Fermi level less than 0.99 eV below the conduction-band bottom its energy is below zero, so it would form until it had pushed the Fermi level back.", "By this method, the last hole at a charge of +1 is bound hardly more deeply, if at all, than one that traps itself in the perfect crystal, which gains 0.80 eV with its self-interaction avoided. So it may belong or pass to the host, and that charge may not be stable. Only the nearest neighbours are listed, so longer bonds may be left out. HSE06 often makes so wide a gap too narrow, by a few tenths of an eV or, in the widest, by over 2 eV, so levels may lie further from one edge or both than is given, and one just inside the true gap may be missed. The edges' error also passes into the formation energies of charged states, and of those with a shallow or localised carrier.", "With two or more holes, this defect may have a lower structure than the search found, since two O atoms can then bond, and not every pair was tried. So the values that this is likeliest to change aren't given, and the others are for the structures that were found."]}, "run_times": {"this_property": ["Our DFT code, HSE06 single point with band energies (60 atoms, 8 k-points, bands at 1 k-point): 2.9 min on 32 vCPUs (Intel Xeon).", "Our DFT code, r²SCAN single point with band energies (60 atoms, 30 k-points, bands at 4 k-points): 17 s on 16 vCPUs (Intel Xeon).", "Our DFT code, r²SCAN DFPT Γ-point phonons, permittivity and Born charges with their ground state (60 atoms, 12 k-points, further k-points of its own for the field's response): 10 s on one H100 GPU.", "pydefect, finite-size charge corrections, 21 runs: 2 to 4 s each on 4 vCPUs (AMD EPYC), summing to 52 s.", "Our DFT code, r²SCAN single point, 6 runs (120 atoms, 1 k-point): from 42 s to 7.4 min (spin-polarised, charged cell) on 4 vCPUs (Intel Xeon), summing to 19 min.", "Its runs, timed or not, include those on the perfect crystal, and any on an element, but not those behind its hull of competing phases."]}}